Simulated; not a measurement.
{"formula": "HgIn2S4", "space_group": "Fd-3m", "property": "relaxed structure and ground state", "method": {"name": "SCAN", "program": "VASP 6.6.1", "in_general": "The crystal is relaxed with density functional theory in VASP, a plane-wave PAW code, using SCAN, a meta-GGA functional, with spin. DFT starts from a learned potential's guess (PET-MAD or PET-OMat) where that lies near the starting structure, and from the starting structure too where the guess goes far. A few collinear magnetic orders are tried wherever a moment survives, and the relaxation keeps the starting symmetry unless such an order lowers it. All this is at 0 K, for perfectly ordered crystals, without zero-point energy, spin–orbit coupling, a Hubbard U or long-range dispersion forces. VASP gives the energies, forces and stresses, and our own optimiser moves the atoms and the cell, with the stress corrected for the finite cutoff."}, "structure": {"origin_choice": 2, "cell": {"a": 10.911}, "sites": [["Hg", "8a", 0.125, 0.125, 0.125], ["In", "16d", 0.5, 0.5, 0.5], ["S", "32e", 0.2599, 0.2599, 0.2599]], "relaxed_in": "SCAN", "starting_structure": "a measured one from the Crystallography Open Database", "before_relaxation": {"space_group": "Fd-3m", "origin_choice": 2, "cell": {"a": 10.812}, "sites": [["Hg", "8a", 0.125, 0.125, 0.125], ["In", "16d", 0.5, 0.5, 0.5], ["S", "32e", 0.263, 0.263, 0.263]]}}, "values": {"volume_Å3_per_atom": 23.2, "density_g_per_cm3": 5.71, "formation_energy_eV_per_atom": -0.606, "band_gap_eV": 0.83, "least_direct_gap_eV": 1.1, "magnetic_order": "none"}, "measured": ["Measured at an unlisted temperature: a = 10.812 Å (Hahn and Klingler, Zeitschrift für anorganische und allgemeine Chemie, 1950; COD 9012324). The relaxed volume is 2.8% larger. In the measured cell, the relaxed fractional coordinates put every atom within 0.06 Å of its measured place."], "notes_on_the_results": {"notes": ["Relaxed HgIn₂S₄: space group Fd-3m, 14 atoms in the primitive cell, 23.20 Å³ per atom, 5.71 g/cm³", "Neighbours: Hg has 4 S at 2.55 Å [HgS₄ tetrahedron]. In has 6 S at 2.62 Å [InS₆ octahedron, angles 85 to 95°]. S has 1 Hg at 2.55 Å and 3 In at 2.62 Å. The shortest In–In distance is 3.86 Å.", "Formation energy: −0.606 eV per atom, from simple cubic Hg (space group Pm-3m; SCAN puts this form 1 meV per atom lower than α-Hg), tetragonal In (space group I4/mmm) and orthorhombic S₈ (space group Fddd).", "Magnetism: no moments survive from a start with parallel spins.", "Band gap (SCAN): 0.83 eV, indirect, from a point near k = (0.56, 0.56, 0) to Γ. The least direct gap is 1.10 eV, at Γ. Here k is in the reciprocal axes of the conventional cell."]}, "run_times": {"this_calculation": ["VASP, SCAN single point, 2 runs (14 atoms): 2.3 min (16 k-points, spin-polarised, light settings) and 4.6 min (4×4×4 k-mesh) on 4 vCPUs (AMD EPYC).", "The learned potential PET-OMat, finite-difference Hessian to precondition DFT's relaxation (14 atoms): 10 s on 4 vCPUs (AMD EPYC).", "VASP, SCAN relaxation (14 atoms, 3×3×3 k-mesh, 3 steps): 3.6 min on 16 vCPUs (AMD EPYC).", "VASP, SCAN single point with band energies (14 atoms, 4×4×4 k-mesh, bands at 42 k-points): 7.3 min on 16 vCPUs (AMD EPYC).", "Together these used 3.4 vCPU-hours."]}}